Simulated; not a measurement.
{"material": "amorphous SiO₂/largely crystalline HfO₂ with an oxide layer of 50% Al and 50% Sc", "family": "dipole layers between amorphous silica and largely crystalline hafnia", "design": {"dopant": "Sc", "codopant": "Al", "share": 50}, "added_cations_1e14_per_cm2": {"Al": 3.63, "Sc": 3.63}, "method": "Learned potentials made this structure. NEP89 quenched the two films, and PET-MAD relaxed them, and then, with every mass set to 25 u, melted the middle of the stack at 5000 K, held it at 3200 K for 4.5 ps, cooled it to 1400 K in 9 ps and then to 100 K, and relaxed it. r²SCAN at 500 eV (PAW, Γ point, dipole correction) then relaxed it for up to 12 steps, towards 0.12 eV/Å. Atoms tagged 0 stayed where the potentials put them, and those tagged 2 moved as one body. The undoped stacks' and crystalline oxides' values were calculated beforehand in the DFT code, with the same PAW files. A threshold shift is the vacuum step of a blank, which is the same stack with a layer of HfO₂, less this stack's.", "check_against_measurements": "This method missed its check: for six elements, differences between mean shifts were 0.32 V off, where 0.25 was allowed and predicting no change gives 0.44. That supports a large change's direction, and not its size. The other quantities are unchecked. Measured with Al alone, in other stacks: +40 mV for each 10¹⁴/cm² (Suarez-Segovia et al., IEEE Electron Device Letters), and +0.12 V for 0.56 nm of its oxide (Zheng et al., IEEE Transactions on Electron Devices, 2022). Measured with Sc alone, in other stacks: −0.05 V for a whole film of its oxide, with fixed charge taken out (Adachi et al., ECS Transactions 11(4), 157, 2007).", "limits": "There is no silicon channel, gate metal or fixed charge, and the layer was put at the interface by hand. The potentials have no explicit long-range electrostatics. PET-MAD's energies favour large dipoles more than r²SCAN's do, so it probably exaggerates differences between layers. The slab's free faces can set its gap. The melt's height is fixed by an assumed volume for each oxide, which the added thickness mostly repeats.", "note": "This is one small glass. Its step scatters from glass to glass by 0.6 to 1.2 V, depending on the layer, so only the mean of many is a prediction. A state's shares are as the DFT code divides it among the atoms, and another division would give other shares.", "zero_of_the_shifts": "The blank only adds HfO₂ to HfO₂, which should shift nothing, yet its vacuum step lies 0.26 ± 0.05 V from that of the stack with no layer, for an unknown cause. So the zero of these shifts is unsure by about that much, and those from the blank were mostly more negative than the measured ones. This layer's mean shift is negative from the blank and positive from the stack with no layer, so the calculation doesn't show which way it moves a threshold.", "threshold_shift_of_all_cells_V": {"mean": -0.108, "standard_error": 0.071, "cells": 127, "mean_from_the_stack_with_no_layer": 0.156}, "r2SCAN": {"vacuum_step_hafnia_less_silica_eV": -2.022, "slab_gap_eV": 3.698, "highest_filled_state_shares": {"Si": 0.03, "O": 0.95, "Hf": 0.0, "Sc": 0.01, "Al": 0.01}, "lowest_empty_state_shares": {"Si": 0.01, "O": 0.24, "Hf": 0.08, "Sc": 0.67, "Al": 0.0}, "threshold_shift_V": 0.169, "largest_force_left_eV_per_angstrom": 0.068, "dopants": {"Al": {"effective_coordination_number": 3.92, "oxygen_bond_angstrom": 1.776, "share_of_its_oxygens_on_Si": 0.67, "share_of_its_oxygens_on_Hf": 0.27}, "Sc": {"effective_coordination_number": 4.31, "oxygen_bond_angstrom": 2.053, "share_of_its_oxygens_on_Si": 0.68, "share_of_its_oxygens_on_Hf": 0.42}}, "Si_O_Si_bridges": 38, "oxygens_on_one_Si": 19, "O_O_bonds": 0}, "structure_from_the_learned_potentials": {"cell_angstrom": [10.5, 10.5, 29.0], "elements": "Si Si Si O O O O O Si O O O O O O O O O Si O Si O O O Si O O O O O Si O Si O O Si Si O Si Si Si O O O Si O O O Si O O Si O Si Si O O O O O O O O Si O O O Si Si O Si Si Hf O O Hf Hf O Hf O O O O O O Hf O Hf O Hf Hf O O Hf Hf O O O O Hf O O Hf O O O O Hf Hf Hf O Hf O O O O O Hf O O O O O Hf O Hf Hf O Hf O O O Hf O Hf O O O O O Hf O O O O Sc O O O O Sc O O O O O Sc O Sc Al O Al Al Al", "tags": "10100011001001011011010010101011010110001111011001101101000110010101100012212221222112122222121212221112112111221111212111212122111122222121112111111111111111111111", "positions_angstrom": [[5.421, 9.473, 11.075], [5.356, 6.507, 6.106], [5.52, 1.585, 9.453], [4.18, 5.397, 5.945], [1.628, 4.806, 5.873], [1.114, 8.47, 8.04], [4.74, 2.459, 10.648], [4.372, 4.48, 12.443], [8.049, 5.33, 6.318], [6.78, 2.412, 8.771], [9.785, 3.331, 15.696], [6.089, 2.103, 6.254], [2.906, 4.525, 8.169], [3.955, 9.865, 11.56], [0.042, 10.028, 6.241], [7.958, 2.739, 13.874], [4.197, 6.941, 12.252], [6.75, 5.894, 5.513], [3.081, 5.544, 9.388], [6.301, 9.175, 12.449], [1.043, 8.726, 6.448], [5.466, 8.177, 10.041], [2.514, 9.02, 5.889], [9.442, 9.755, 8.574], [0.914, 1.056, 9.685], [4.476, 9.098, 7.792], [1.976, 8.319, 11.099], [7.927, 3.803, 6.826], [1.737, 0.22, 12.511], [8.487, 1.21, 7.023], [6.262, 8.826, 14.049], [2.465, 0.601, 9.959], [0.017, 8.71, 9.198], [6.293, 7.179, 14.269], [3.513, 2.834, 6.232], [2.307, 9.941, 11.201], [9.285, 3.7, 14.194], [0.571, 7.324, 5.787], [4.574, 1.642, 6.605], [4.758, 7.742, 8.626], [4.362, 2.801, 12.144], [0.495, 2.318, 10.572], [6.026, 0.242, 10.217], [6.146, 4.496, 14.535], [0.358, 5.767, 6.226], [8.763, 5.224, 13.936], [0.46, 9.981, 10.272], [5.62, 6.753, 7.689], [9.351, 6.058, 8.752], [1.874, 5.269, 10.386], [9.297, 4.929, 9.915], [4.083, 9.208, 6.211], [4.585, 5.336, 10.092], [2.873, 4.495, 13.315], [9.804, 0.37, 7.445], [9.714, 7.409, 9.621], [4.896, 7.964, 5.487], [0.142, 5.61, 7.847], [4.504, 1.344, 8.21], [5.377, 2.219, 13.249], [2.78, 2.901, 12.739], [0.369, 1.413, 8.15], [4.37, 0.25, 5.788], [5.066, 5.812, 11.55], [9.456, 5.36, 5.491], [1.854, 5.613, 12.876], [3.315, 7.041, 8.792], [3.268, 8.698, 14.979], [6.438, 2.872, 14.358], [8.207, 6.273, 7.638], [3.06, 4.377, 6.546], [7.349, 2.369, 7.235], [6.573, 7.521, 18.408], [9.92, 5.159, 23.457], [6.424, 7.966, 23.512], [8.218, 10.252, 19.364], [1.174, 9.117, 23.081], [9.922, 10.409, 23.458], [8.171, 3.867, 23.086], [3.257, 4.62, 14.879], [1.172, 7.647, 21.691], [1.171, 5.123, 21.499], [2.921, 5.16, 23.453], [0.727, 0.83, 17.594], [2.974, 0.497, 19.739], [2.922, 1.284, 21.983], [1.589, 8.716, 18.371], [8.174, 9.116, 23.086], [6.419, 2.717, 23.513], [6.421, 1.28, 21.988], [1.172, 3.867, 23.081], [8.17, 2.396, 21.699], [6.11, 3.691, 19.245], [2.923, 6.534, 21.983], [7.99, 4.736, 19.306], [4.68, 10.373, 21.5], [4.526, 8.276, 18.553], [2.923, 7.97, 23.508], [4.678, 5.124, 21.501], [4.672, 3.867, 23.083], [1.144, 3.543, 17.631], [2.944, 6.309, 19.8], [1.049, 10.396, 19.378], [8.173, 7.646, 21.697], [2.592, 9.886, 15.876], [7.955, 3.353, 17.709], [8.171, 5.12, 21.503], [2.867, 7.239, 17.966], [10.004, 7.581, 18.2], [2.808, 3.52, 16.62], [4.675, 7.648, 21.695], [9.92, 1.281, 21.986], [1.038, 6.238, 17.772], [6.035, 6.423, 16.928], [0.007, 0.63, 14.958], [6.366, 6.165, 19.863], [8.171, 10.371, 21.503], [6.34, 2.133, 17.858], [6.422, 5.157, 23.46], [10.129, 8.959, 16.473], [2.357, 8.202, 13.817], [7.41, 9.512, 14.95], [1.17, 10.373, 21.499], [9.842, 2.512, 17.515], [9.925, 7.969, 23.509], [4.823, 10.101, 19.392], [4.676, 9.117, 23.084], [1.17, 2.396, 21.692], [1.051, 4.841, 19.365], [8.325, 0.797, 17.407], [6.478, 1.096, 19.688], [10.135, 6.344, 19.911], [6.424, 6.531, 21.987], [4.673, 2.398, 21.693], [9.921, 6.532, 21.984], [6.423, 10.407, 23.462], [2.924, 10.41, 23.451], [6.58, 9.074, 19.816], [2.92, 2.72, 23.507], [4.345, 2.613, 17.427], [4.36, 4.683, 19.454], [2.761, 3.689, 19.71], [9.922, 2.719, 23.51], [9.845, 1.088, 19.825], [3.734, 5.26, 17.49], [0.258, 4.201, 11.01], [3.543, 7.448, 15.988], [5.268, 0.258, 17.54], [6.602, 5.706, 11.937], [10.47, 3.331, 13.128], [1.108, 1.576, 13.669], [8.356, 6.311, 18.133], [9.866, 9.061, 19.549], [9.815, 3.773, 19.289], [2.685, 1.99, 15.337], [6.089, 2.002, 15.674], [4.9, 5.93, 15.585], [4.769, 9.403, 14.663], [4.278, 0.861, 15.899], [7.152, 5.731, 13.594], [8.014, 8.81, 17.735], [0.838, 10.244, 16.175], [2.466, 7.255, 12.364], [8.515, 9.79, 16.284]]}, "structure_after_r2SCAN": {"cell_angstrom": [10.5, 10.5, 29.0], "elements": "Si Si Si O O O O O Si O O O O O O O O O Si O Si O O O Si O O O O O Si O Si O O Si Si O Si Si Si O O O Si O O O Si O O Si O Si Si O O O O O O O O Si O O O Si Si O Si Si Hf O O Hf Hf O Hf O O O O O O Hf O Hf O Hf Hf O O Hf Hf O O O O Hf O O Hf O O O O Hf Hf Hf O Hf O O O O O Hf O O O O O Hf O Hf Hf O Hf O O O Hf O Hf O O O O O Hf O O O O Sc O O O O Sc O O O O O Sc O Sc Al O Al Al Al", "tags": "10100011001001011011010010101011010110001111011001101101000110010101100012212221222112122222121212221112112111221111212111212122111122222121112111111111111111111111", "positions_angstrom": [[5.455, 9.448, 11.011], [5.356, 6.507, 6.106], [5.535, 1.567, 9.426], [4.18, 5.397, 5.945], [1.628, 4.806, 5.873], [1.114, 8.47, 8.04], [4.733, 2.444, 10.58], [4.329, 4.436, 12.364], [8.049, 5.33, 6.318], [6.78, 2.412, 8.771], [9.743, 3.238, 15.56], [6.089, 2.103, 6.254], [2.906, 4.525, 8.169], [3.985, 9.814, 11.494], [0.042, 10.028, 6.241], [7.93, 2.699, 13.693], [4.142, 6.873, 12.199], [6.75, 5.894, 5.513], [3.093, 5.547, 9.368], [6.337, 9.118, 12.356], [1.043, 8.726, 6.448], [5.503, 8.138, 10.017], [2.514, 9.02, 5.889], [9.442, 9.755, 8.574], [0.922, 1.027, 9.672], [4.476, 9.098, 7.792], [1.985, 8.292, 10.972], [7.927, 3.803, 6.826], [1.808, 0.155, 12.465], [8.487, 1.21, 7.023], [6.228, 8.746, 13.933], [2.472, 0.548, 9.897], [0.017, 8.71, 9.198], [6.251, 7.111, 14.191], [3.513, 2.834, 6.232], [2.346, 9.897, 11.136], [9.245, 3.659, 14.079], [0.571, 7.324, 5.787], [4.574, 1.642, 6.605], [4.758, 7.742, 8.626], [4.31, 2.764, 12.058], [0.544, 2.282, 10.588], [6.055, 0.225, 10.175], [6.12, 4.413, 14.412], [0.358, 5.767, 6.226], [8.739, 5.192, 13.892], [0.44, 9.979, 10.272], [5.62, 6.753, 7.689], [9.351, 6.058, 8.752], [1.893, 5.304, 10.382], [9.288, 4.92, 9.908], [4.083, 9.208, 6.211], [4.602, 5.306, 10.032], [2.805, 4.451, 13.191], [9.804, 0.37, 7.445], [9.716, 7.405, 9.62], [4.896, 7.964, 5.487], [0.142, 5.61, 7.847], [4.504, 1.344, 8.21], [5.312, 2.155, 13.158], [2.718, 2.873, 12.594], [0.369, 1.413, 8.15], [4.37, 0.25, 5.788], [5.05, 5.772, 11.495], [9.456, 5.36, 5.491], [1.76, 5.563, 12.817], [3.315, 7.041, 8.792], [3.22, 8.615, 14.802], [6.42, 2.8, 14.221], [8.207, 6.273, 7.638], [3.06, 4.377, 6.546], [7.349, 2.369, 7.235], [6.528, 7.378, 18.199], [9.872, 4.999, 23.236], [6.375, 7.806, 23.291], [8.167, 10.1, 19.156], [1.125, 8.957, 22.86], [9.874, 10.249, 23.237], [8.122, 3.706, 22.865], [3.195, 4.524, 14.749], [1.124, 7.487, 21.47], [1.122, 4.962, 21.278], [2.872, 4.999, 23.232], [0.686, 0.691, 17.392], [2.927, 0.351, 19.529], [2.874, 1.123, 21.762], [1.54, 8.571, 18.172], [8.125, 8.956, 22.865], [6.37, 2.556, 23.292], [6.372, 1.12, 21.767], [1.123, 3.707, 22.86], [8.121, 2.235, 21.478], [6.065, 3.55, 19.059], [2.874, 6.373, 21.762], [7.944, 4.602, 19.094], [4.632, 10.212, 21.279], [4.472, 8.141, 18.343], [2.874, 7.809, 23.287], [4.629, 4.963, 21.28], [4.624, 3.707, 22.862], [1.094, 3.389, 17.467], [2.894, 6.176, 19.59], [1.004, 10.249, 19.156], [8.124, 7.486, 21.476], [2.557, 9.801, 15.704], [7.912, 3.221, 17.527], [8.122, 4.96, 21.282], [2.813, 7.1, 17.756], [9.965, 7.445, 17.975], [2.753, 3.397, 16.458], [4.626, 7.487, 21.474], [9.871, 1.121, 21.764], [0.988, 6.097, 17.556], [5.941, 6.165, 16.826], [-0.051, 0.569, 14.774], [6.32, 6.022, 19.654], [8.123, 10.21, 21.282], [6.295, 2.01, 17.674], [6.373, 4.997, 23.239], [10.102, 8.854, 16.267], [2.27, 8.135, 13.666], [7.362, 9.449, 14.819], [1.122, 10.212, 21.278], [9.799, 2.373, 17.361], [9.876, 7.808, 23.288], [4.772, 9.96, 19.169], [4.627, 8.957, 22.862], [1.121, 2.236, 21.47], [1.008, 4.704, 19.154], [8.287, 0.661, 17.235], [6.425, 0.943, 19.487], [10.09, 6.205, 19.693], [6.375, 6.37, 21.766], [4.624, 2.237, 21.472], [9.872, 6.372, 21.763], [6.374, 10.247, 23.24], [2.875, 10.249, 23.23], [6.526, 8.92, 19.603], [2.871, 2.559, 23.286], [4.311, 2.501, 17.217], [4.329, 4.557, 19.231], [2.74, 3.557, 19.49], [9.874, 2.558, 23.289], [9.793, 0.944, 19.607], [3.644, 5.141, 17.289], [0.266, 4.186, 10.964], [3.516, 7.356, 15.793], [5.207, 0.141, 17.329], [6.582, 5.668, 11.876], [10.442, 3.331, 13.02], [1.05, 1.538, 13.499], [8.313, 6.184, 17.931], [9.816, 8.918, 19.333], [9.766, 3.642, 19.106], [2.625, 1.894, 15.15], [6.1, 1.896, 15.516], [4.833, 5.814, 15.414], [4.723, 9.314, 14.493], [4.238, 0.776, 15.688], [7.134, 5.682, 13.524], [7.968, 8.671, 17.52], [0.797, 10.145, 15.946], [2.396, 7.173, 12.221], [8.494, 9.686, 16.111]]}, "run_times": ["melt and quench of 2 cells with the learned potential PET-MAD, 64 runs (164 atoms): 2,060 to 5,225 s each on 4 vCPUs (AMD EPYC, Intel Xeon).", "r²SCAN relaxation, 128 runs (164 atoms): 98 to 963 s each on 16 vCPUs (AMD EPYC, Intel Xeon).", "HSE06 single point, 4 runs (164 atoms): 377 to 1,376 s each on 16 vCPUs (AMD EPYC, Intel Xeon)."]}